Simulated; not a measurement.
{"material": "amorphous SiO₂/largely crystalline HfO₂ with an oxide layer of 50% Ba and 50% W", "family": "dipole layers between amorphous silica and largely crystalline hafnia", "design": {"dopant": "Ba", "codopant": "W", "share": 50}, "added_cations_1e14_per_cm2": {"Ba": 3.63, "W": 3.63}, "method": "Learned potentials made this structure. NEP89 quenched the two films, and PET-MAD relaxed them, and then, with every mass set to 25 u, melted the middle of the stack at 5000 K, held it at 3200 K for 4.5 ps, cooled it to 1400 K in 9 ps and then to 100 K, and relaxed it. r²SCAN at 500 eV (PAW, Γ point, dipole correction) then relaxed it for up to 12 steps, towards 0.12 eV/Å. Atoms tagged 0 stayed where the potentials put them, and those tagged 2 moved as one body. The undoped stacks' and crystalline oxides' values were calculated beforehand in the DFT code, with the same PAW files. A threshold shift is the vacuum step of a blank, which is the same stack with a layer of HfO₂, less this stack's.", "check_against_measurements": "This method missed its check: for six elements, differences between mean shifts were 0.32 V off, where 0.25 was allowed and predicting no change gives 0.44. That supports a large change's direction, and not its size. The other quantities are unchecked. No measured shift was compared for Ba. No measured shift was compared for W.", "limits": "There is no silicon channel, gate metal or fixed charge, and the layer was put at the interface by hand. The potentials have no explicit long-range electrostatics. PET-MAD's energies favour large dipoles more than r²SCAN's do, so it probably exaggerates differences between layers. The slab's free faces can set its gap. The melt's height is fixed by an assumed volume for each oxide, which the added thickness mostly repeats.", "note": "This is one small glass. Its step scatters from glass to glass by 0.6 to 1.2 V, depending on the layer, so only the mean of many is a prediction. A state's shares are as the DFT code divides it among the atoms, and another division would give other shares.", "zero_of_the_shifts": "The blank only adds HfO₂ to HfO₂, which should shift nothing, yet its vacuum step lies 0.26 ± 0.05 V from that of the stack with no layer, for an unknown cause. So the zero of these shifts is unsure by about that much, and those from the blank were mostly more negative than the measured ones.", "threshold_shift_of_all_cells_V": {"mean": -0.804, "standard_error": 0.086, "cells": 128, "mean_from_the_stack_with_no_layer": -0.54}, "r2SCAN": {"vacuum_step_hafnia_less_silica_eV": -0.732, "slab_gap_eV": 3.054, "highest_filled_state_shares": {"Si": 0.0, "O": 0.94, "Hf": 0.05, "Ba": 0.01, "W": 0.0}, "lowest_empty_state_shares": {"Si": 0.01, "O": 0.38, "Hf": 0.02, "Ba": 0.02, "W": 0.58}, "threshold_shift_V": -0.873, "largest_force_left_eV_per_angstrom": 0.105, "dopants": {"Ba": {"effective_coordination_number": 5.01, "oxygen_bond_angstrom": 2.667, "share_of_its_oxygens_on_Si": 0.32, "share_of_its_oxygens_on_Hf": 0.53}, "W": {"effective_coordination_number": 4.56, "oxygen_bond_angstrom": 1.841, "share_of_its_oxygens_on_Si": 0.15, "share_of_its_oxygens_on_Hf": 0.7}}, "Si_O_Si_bridges": 44, "oxygens_on_one_Si": 8, "O_O_bonds": 0}, "structure_from_the_learned_potentials": {"cell_angstrom": [10.5, 10.5, 31.0], "elements": "Si Si O O Si O O Si O Si Si Si O O O O Si Si O O O O Si O O O O O Si O Si O O O O O Si O Si O Si O O O O O O O O O Si O Si Si Si Si O Si O O O O O Si Si O O O O O O Si O Hf O Hf O O O O O O O O O Hf O Hf Hf O O O O O O Hf Hf O Hf Hf O O O O O O Hf Hf O Hf Hf Hf O O Hf O Hf O O Hf O Hf O O Hf Hf O Hf O O O O O O Hf O O O O Hf O Hf O O O Ba Ba O O O Ba O W W O O O W W O O O O O O O O Ba", "tags": "011000010001101000101101010110100101011010111000000101110001111011010101222121111121211212211212111121122221112122212222222212112221112211221111111111111111111111111111", "positions_angstrom": [[4.136, 7.156, 6.693], [7.708, 0.638, 12.006], [7.736, 1.96, 11.062], [8.192, 3.64, 9.011], [0.783, 10.255, 6.345], [3.46, 0.611, 9.377], [5.888, 6.121, 8.911], [3.985, 6.491, 12.115], [10.328, 5.417, 8.29], [1.398, 2.364, 6.838], [1.23, 7.497, 6.264], [4.589, 1.258, 15.162], [8.398, 9.763, 11.386], [1.045, 3.868, 6.414], [2.576, 2.858, 10.436], [9.166, 0.664, 9.21], [3.33, 0.616, 7.77], [4.938, 7.411, 9.308], [4.868, 6.638, 13.397], [4.761, 0.127, 7.23], [4.526, 2.046, 13.714], [8.176, 5.609, 13.86], [5.347, 4.935, 7.889], [3.388, 0.776, 11.899], [4.253, 4.158, 8.799], [3.157, 0.691, 15.679], [7.31, 9.97, 7.446], [1.194, 6.429, 10.319], [9.191, 8.358, 11.158], [4.71, 5.647, 6.574], [8.55, 3.25, 10.531], [0.608, 2.029, 8.219], [0.932, 1.259, 5.709], [1.07, 0.676, 10.472], [3.703, 7.352, 8.252], [3.803, 4.993, 11.408], [5.804, 9.42, 7.514], [5.026, 2.711, 11.112], [8.831, 5.745, 12.406], [8.168, 1.87, 7.064], [10.486, 1.523, 9.608], [9.794, 10.191, 6.941], [8.456, 0.992, 13.378], [6.085, 0.463, 12.201], [2.414, 6.914, 12.572], [0.265, 6.257, 5.821], [1.03, 7.616, 7.893], [5.348, 8.243, 6.446], [2.071, 10.156, 7.363], [5.714, 8.797, 9.018], [7.937, 3.423, 7.438], [10.102, 2.784, 10.541], [8.584, 0.428, 7.688], [2.59, 1.222, 10.568], [3.954, 3.754, 10.385], [0.982, 6.878, 11.865], [6.418, 3.913, 7.261], [10.377, 4.962, 6.727], [2.784, 7.264, 5.836], [4.434, 7.415, 10.832], [0.161, 8.309, 11.938], [8.304, 7.176, 11.842], [8.355, 4.541, 11.46], [0.256, 6.779, 9.058], [4.836, 1.502, 12.202], [5.864, 0.309, 15.304], [2.973, 2.084, 7.14], [9.559, 7.783, 9.651], [0.846, 8.879, 5.494], [10.474, 5.78, 12.561], [8.918, 4.305, 6.483], [9.322, 1.7, 14.583], [3.56, 0.289, 25.442], [10.18, 7.286, 23.979], [6.046, 2.037, 23.679], [8.941, 5.514, 21.334], [6.044, 5.536, 23.686], [4.846, 5.504, 19.858], [7.44, 5.975, 16.242], [7.149, 5.494, 19.177], [9.804, 5.662, 19.546], [1.584, 1.569, 20.746], [0.795, 9.035, 23.686], [3.991, 2.495, 19.376], [0.793, 5.537, 23.692], [8.654, 6.148, 17.992], [6.754, 1.696, 20.67], [2.267, 2.037, 25.071], [5.85, 0.156, 19.807], [8.809, 3.785, 25.447], [8.77, 2.042, 23.483], [7.509, 6.99, 21.304], [5.007, 0.557, 17.957], [3.522, 2.044, 23.487], [4.593, 8.82, 19.639], [10.18, 3.787, 23.976], [3.218, 2.281, 21.372], [8.582, 1.479, 15.99], [6.784, 1.534, 16.878], [8.692, 2.158, 21.316], [6.045, 9.036, 23.683], [1.644, 9.427, 20.763], [9.971, 3.754, 21.862], [3.521, 9.035, 23.49], [3.558, 3.786, 25.445], [8.767, 5.536, 23.49], [2.266, 5.535, 25.075], [3.406, 8.941, 21.274], [6.711, 2.922, 18.258], [8.71, 8.778, 21.415], [2.266, 9.035, 25.074], [0.422, 0.191, 19.772], [8.809, 0.289, 25.437], [8.807, 7.286, 25.449], [7.515, 9.035, 25.071], [10.257, 10.361, 17.677], [10.183, 0.287, 23.97], [6.368, 3.785, 25.496], [3.518, 5.536, 23.489], [7.517, 2.037, 25.067], [3.557, 7.286, 25.444], [4.933, 0.287, 23.972], [6.37, 0.288, 25.497], [1.118, 3.785, 25.503], [3.587, 5.514, 21.389], [7.515, 5.535, 25.074], [7.501, 7.897, 18.401], [6.12, 3.812, 19.896], [1.12, 0.288, 25.497], [1.117, 7.288, 25.506], [6.367, 7.287, 25.499], [9.436, 3.364, 14.351], [4.664, 7.309, 21.873], [2.18, 0.61, 18.379], [4.929, 3.786, 23.971], [8.769, 9.033, 23.488], [4.362, 0.325, 21.483], [9.509, 9.156, 19.669], [0.795, 2.038, 23.683], [4.93, 7.284, 23.973], [7.443, 0.053, 18.263], [6.13, 7.275, 19.836], [9.988, 7.256, 21.916], [2.28, 4.084, 21.187], [9.81, 7.68, 17.356], [5.925, 7.964, 15.324], [1.098, 9.521, 15.599], [9.424, 4.528, 16.808], [6.869, 9.252, 20.699], [4.916, 7.061, 17.735], [1.824, 3.241, 14.587], [0.352, 1.221, 14.545], [3.437, 1.672, 17.75], [8.221, 4.531, 15.411], [2.429, 5.667, 17.703], [8.282, 9.252, 15.976], [6.949, 3.364, 15.473], [8.791, 9.264, 17.662], [3.213, 7.083, 18.337], [7.578, 3.971, 21.236], [4.8, 2.409, 16.317], [2.463, 8.394, 17.456], [9.651, 1.834, 19.653], [2.686, 7.008, 20.176], [2.38, 2.956, 17.053], [9.635, 0.237, 21.779], [4.791, 3.769, 21.79], [0.852, 3.764, 19.059]]}, "structure_after_r2SCAN": {"cell_angstrom": [10.5, 10.5, 31.0], "elements": "Si Si O O Si O O Si O Si Si Si O O O O Si Si O O O O Si O O O O O Si O Si O O O O O Si O Si O Si O O O O O O O O O Si O Si Si Si Si O Si O O O O O Si Si O O O O O O Si O Hf O Hf O O O O O O O O O Hf O Hf Hf O O O O O O Hf Hf O Hf Hf O O O O O O Hf Hf O Hf Hf Hf O O Hf O Hf O O Hf O Hf O O Hf Hf O Hf O O O O O O Hf O O O O Hf O Hf O O O Ba Ba O O O Ba O W W O O O W W O O O O O O O O Ba", "tags": "011000010001101000101101010110100101011010111000000101110001111011010101222121111121211212211212111121122221112122212222222212112221112211221111111111111111111111111111", "positions_angstrom": [[4.136, 7.156, 6.693], [7.703, 0.569, 11.944], [7.762, 1.946, 11.074], [8.192, 3.64, 9.011], [0.783, 10.255, 6.345], [3.46, 0.611, 9.377], [5.888, 6.121, 8.911], [3.998, 6.474, 12.101], [10.328, 5.417, 8.29], [1.398, 2.364, 6.838], [1.23, 7.497, 6.264], [4.686, 1.001, 15.104], [8.38, 9.703, 11.301], [1.045, 3.868, 6.414], [2.572, 2.852, 10.418], [9.166, 0.664, 9.21], [3.33, 0.616, 7.77], [4.938, 7.411, 9.308], [4.895, 6.576, 13.374], [4.761, 0.127, 7.23], [4.631, 1.906, 13.717], [8.291, 5.403, 13.868], [5.347, 4.935, 7.889], [3.376, 0.778, 11.896], [4.253, 4.158, 8.799], [3.248, 0.394, 15.54], [7.31, 9.97, 7.446], [1.236, 6.442, 10.286], [9.191, 8.308, 11.169], [4.71, 5.647, 6.574], [8.563, 3.237, 10.527], [0.608, 2.029, 8.219], [0.932, 1.259, 5.709], [1.07, 0.665, 10.465], [3.703, 7.352, 8.252], [3.8, 4.989, 11.384], [5.804, 9.42, 7.514], [5.018, 2.7, 11.113], [8.878, 5.692, 12.417], [8.168, 1.87, 7.064], [10.49, 1.517, 9.608], [9.794, 10.191, 6.941], [8.441, 0.823, 13.334], [6.077, 0.396, 12.069], [2.439, 6.928, 12.55], [0.265, 6.257, 5.821], [1.03, 7.616, 7.893], [5.348, 8.243, 6.446], [2.071, 10.156, 7.363], [5.714, 8.797, 9.018], [7.937, 3.423, 7.438], [10.118, 2.782, 10.534], [8.584, 0.428, 7.688], [2.584, 1.221, 10.564], [3.953, 3.743, 10.381], [1.012, 6.868, 11.837], [6.418, 3.913, 7.261], [10.377, 4.962, 6.727], [2.784, 7.264, 5.836], [4.446, 7.413, 10.83], [0.176, 8.288, 11.912], [8.334, 7.144, 11.923], [8.369, 4.551, 11.412], [0.256, 6.779, 9.058], [4.856, 1.454, 12.169], [5.964, 0.046, 15.201], [2.973, 2.084, 7.14], [9.535, 7.722, 9.66], [0.846, 8.879, 5.494], [10.52, 5.754, 12.514], [8.918, 4.305, 6.483], [9.386, 1.432, 14.523], [3.611, -0.104, 25.408], [10.231, 6.894, 23.944], [6.097, 1.644, 23.644], [9.044, 5.128, 21.313], [6.095, 5.143, 23.652], [4.893, 5.118, 19.815], [7.48, 5.642, 16.207], [7.158, 5.12, 19.058], [9.84, 5.271, 19.497], [1.675, 1.184, 20.682], [0.846, 8.642, 23.652], [4.085, 2.094, 19.348], [0.843, 5.145, 23.658], [8.698, 5.788, 17.955], [6.824, 1.301, 20.642], [2.318, 1.645, 25.036], [5.928, -0.227, 19.752], [8.859, 3.393, 25.413], [8.82, 1.649, 23.449], [7.599, 6.59, 21.2], [5.072, 0.14, 17.875], [3.573, 1.651, 23.452], [4.66, 8.443, 19.592], [10.23, 3.394, 23.941], [3.291, 1.894, 21.346], [8.695, 1.186, 15.948], [6.895, 1.164, 16.832], [8.752, 1.767, 21.28], [6.096, 8.643, 23.649], [1.721, 9.043, 20.726], [10.04, 3.36, 21.824], [3.571, 8.642, 23.456], [3.609, 3.394, 25.411], [8.817, 5.143, 23.456], [2.317, 5.143, 25.041], [3.484, 8.563, 21.238], [6.789, 2.517, 18.224], [8.773, 8.394, 21.375], [2.317, 8.642, 25.04], [0.509, -0.201, 19.736], [8.86, -0.104, 25.403], [8.858, 6.894, 25.414], [7.566, 8.642, 25.037], [10.341, 10.003, 17.642], [10.234, -0.106, 23.936], [6.418, 3.393, 25.462], [3.568, 5.143, 23.454], [7.568, 1.645, 25.033], [3.608, 6.893, 25.409], [4.984, -0.106, 23.938], [6.42, -0.104, 25.462], [1.168, 3.392, 25.468], [3.645, 5.13, 21.35], [7.566, 5.142, 25.039], [7.544, 7.543, 18.328], [6.183, 3.441, 19.839], [1.171, -0.105, 25.462], [1.168, 6.896, 25.472], [6.418, 6.894, 25.465], [9.533, 3.092, 14.305], [4.73, 6.92, 21.836], [2.282, 0.211, 18.322], [4.98, 3.394, 23.937], [8.82, 8.64, 23.454], [4.43, -0.059, 21.447], [9.57, 8.773, 19.623], [0.846, 1.646, 23.649], [4.981, 6.892, 23.938], [7.522, -0.304, 18.217], [6.187, 6.891, 19.772], [10.055, 6.876, 21.878], [2.353, 3.694, 21.136], [9.874, 7.315, 17.315], [5.99, 7.706, 15.394], [1.182, 9.223, 15.545], [9.466, 4.185, 16.775], [6.938, 8.87, 20.647], [4.947, 6.686, 17.696], [1.896, 2.865, 14.578], [0.389, 0.892, 14.431], [3.538, 1.297, 17.724], [8.288, 4.226, 15.362], [2.47, 5.278, 17.662], [8.379, 8.939, 15.936], [7.015, 3.054, 15.392], [8.883, 8.896, 17.627], [3.246, 6.7, 18.299], [7.67, 3.601, 21.129], [4.892, 2.068, 16.332], [2.485, 8.006, 17.422], [9.719, 1.436, 19.625], [2.744, 6.624, 20.142], [2.456, 2.561, 17.036], [9.714, -0.156, 21.744], [4.858, 3.389, 21.75], [0.885, 3.362, 19.022]]}, "run_times": ["melt and quench of 2 cells with the learned potential PET-MAD, 64 runs (168 atoms): 2,217 to 6,016 s each on 4 vCPUs (AMD EPYC, Intel Xeon).", "r²SCAN relaxation, 128 runs (168 atoms): 144 to 1,282 s each on 16 vCPUs (AMD EPYC, Intel Xeon).", "HSE06 single point, 4 runs (168 atoms): 447 to 1,241 s each on 16 vCPUs (AMD EPYC, Intel Xeon)."]}